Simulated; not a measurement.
{"formula": "Sc2RhPt3Si4", "space_group": "P-4m2", "property": "optical response and colour of a metal", "method": {"name": "r²SCAN", "program": "dft", "known_error": "In our tests on 21 metals, its reflectance near 633 nm missed the measured one by 4 percentage points in the median, but by 19 to 28 in copper, TiN and AuAl₂, and in an earlier test by 38 in VN."}, "notes": ["The spectrum is that of independent particles, without local fields or spin–orbit coupling. The free electrons' damping isn't calculated, but taken as 0.1 eV. The transitions between bands are smeared by 0.1 eV, and their lifetimes, which would smooth peaks and dips, are left out.", "A reflectance is a flat surface's at normal incidence, and the colour is that of its mirror reflection in daylight. They and ε are means over polarisations. The film is free-standing and has that mean ε, and the sunlight is AM1.5G. The sphere is far smaller than the wavelength, and a value for a range is a mean over photon energy.", "The lowest plasmon is taken as the first energy at which ε₁ rises through zero with an ε₂ under 2, or under 5 if that zero is sharp. The strongest peak of energy loss can lie far higher. Over 8 eV ε₁ often grazes zero, so the plasmon can be many eV wide, and another zero could have counted. Its energy hasn't been tested against measurement."], "values": {"unscreened_plasma_energy_of_free_electrons_eV": 4.38, "least_unscreened_plasma_energy_over_polarisations_eV": 4.29, "polarisation_of_plasmon_and_onset": "none, as they are those of the mean ε", "lowest_plasmon_eV": 19.48, "interband_onset_eV": null, "reflectance_percent": {"450 nm": 46, "550 nm": 46, "633 nm": 47, "650 nm": 47}, "permittivity_at_633_nm": {"ε1": 3.7, "ε2": 15}, "interband_ε2": {"0.5 eV": 30, "0.75 eV": 17, "1 eV": 17, "1.25 eV": 23, "1.5 eV": 21, "2 eV": 15, "3 eV": 15, "5 eV": 7.8}, "colour_CIELAB": {"L*": 74, "a*": -1, "b*": 1, "C*": 1}, "sunlight_absorbed_by_an_opaque_piece_percent": 47, "daylight_through_a_10_nm_film_percent": 28, "width_of_hyperbolic_range_eV": 0.0, "absorption_of_a_small_sphere_in_water_um2_per_um3": {"400 to 700 nm": 15, "700 to 1350 nm": 6.7}, "mean_interband_ε2_from_800_to_2500_nm": 20}, "structure": {"cell": {"a": 3.94, "c": 10.295}, "sites": [["Sc", "2g", 0, 0.5, 0.2392], ["Rh", "1a", 0, 0, 0], ["Pt", "1b", 0.5, 0.5, 0], ["Pt", "2g", 0, 0.5, 0.6359], ["Si", "1c", 0.5, 0.5, 0.5], ["Si", "1d", 0, 0, 0.5], ["Si", "2g", 0, 0.5, 0.8635]], "relaxed_in": "r²SCAN", "starting_structure": "a calculated one from the Alexandria database"}, "ground_state": {"method": "r²SCAN", "program": "dft", "energy_above_hull_meV_per_atom": 34, "magnetic_order": "none"}, "notes_on_the_results": {"notes": ["The free electrons' plasma energy is 4.38 eV (4.3 across c and 4.6 along c). The mean ε₁ first rises through zero at 1.02 eV, but with an ε₂ of 19 that is too damped to count as a plasmon. The lowest zero that is sharp, or has little loss, is the plasmon at 19.48 eV.", "Up to 8 eV, the mean ε₂ of the transitions between bands has a local peak of 25 at 1.4 eV. It is already over 1 at 0.3 eV, the lowest energy that is looked at, so no onset is given. A clear window, in which it stays under 1 just above the plasmon, is looked for only where the plasmon lies under 5 eV.", "At 633 nm, by axis, ε is 6.5 + 15i across c and −1.8 + 16i along c. Depending on the polarisation, it reflects 44% across c and 53% along c, a contrast of 9 points.", "The absorption of a small sphere of it in water has no strong, clear peak between 0.5 and 5 eV, but rises to 58 μm² per μm³ by 5 eV. The sphere's plasmon needs ε₁ near −3.5 and a small ε₂.", "From 4.15 eV to 5.55 eV, ε₁ is negative for one polarisation and positive for another, and that is the widest of several such stretches. But to count as hyperbolic it has to be larger in size than ε₂ in both, and no such range is 0.05 eV wide. Within that stretch it comes nearest at 4.80 eV, where ε is 1.0 + 7.7i across c and −1.4 + 8.7i along c."]}, "run_times": {"this_property": ["r²SCAN single point with independent-particle optics (10 atoms, 384 k-points, 192-point k-mesh for the optics, 135 bands, k·p interpolation between the k-points): 88 s on 4 vCPUs (AMD EPYC)."]}}